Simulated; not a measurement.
{"formula": "CuRhSnS4", "space_group": "Imma", "property": "surface energy and band edges", "of": {"face": "(0 0 1)", "terminations": ["half a plane of Cu, with 2 S at 1.18 Å beneath it as cut", "half a plane of Cu, with Rh2S4 at 1.21 Å beneath it as cut"]}, "method": {"name": "r²SCAN on a slab", "program": "dft"}, "notes": ["The cut leaves half of one plane on each side, and a face that ends in a whole plane can have very different values.", "The cut breaks 3.9 Cu–S (2.30 to 2.33 Å), 3.9 Rh–S (2.39 Å) and 3.9 Sn–S (2.53 Å) bonds per nm², for the two new faces together.", "The slab's two sides differ, so its energy and stress are their means, and any pair of numbers is in the order of the terminations.", "The slab is bare and stoichiometric. A learned potential (PET-OMat) chose its cut.", "The values leave out spin–orbit coupling.", "The remaining notes are on the crystal's structure and ground state.", "r²SCAN puts Cu's and Ag's filled d levels too high, so such a compound's gap is typically 0.6 to 1.1 eV too narrow, and can close."], "caution": "Some of these results are doubtful; see the notes after them.", "structure": {"cell": {"a": 7.175, "b": 7.209, "c": 10.108}, "sites": [["Cu", "4e", 0, 0.25, 0.6304], ["Rh", "4c", 0.25, 0.25, 0.25], ["Sn", "4a", 0, 0, 0], ["S", "8h", 0, 0.0265, 0.2498], ["S", "8i", 0.2487, 0.25, 0.4864]], "relaxed_in": "r²SCAN", "starting_structure": "a calculated one from the Alexandria database", "slab": {"atoms": 112, "thickness_A": 20.2, "surface_cell": {"a": 7.21, "b": 14.35, "gamma": 90.0}}}, "values": {"mean_surface_energy_J_per_m2": null, "ionisation_energy_eV": null, "electron_affinity_eV": null}, "ground_state": {"method": "r²SCAN", "program": "dft", "energy_above_hull_meV_per_atom": 0, "magnetic_order": "none"}, "notes_on_the_results": {"notes": ["As cut, the slab has an electric field inside, from a polar cut or from charge that passes between its sides, and it wasn't relaxed. Another termination of this face needn't have one. Such a field tilts a slab's levels, and makes its energy depend on its thickness. So its figures are unreliable, and none is given as a value."], "on_the_method": {"known_error": "None applies, since it gives no value."}}, "run_times": {"this_property": ["The learned potential PET-OMat, first guess at the structure, which DFT may not use (14 atoms): 14 s on 4 vCPUs (AMD EPYC).", "The learned potential PET-OMat, screening and relaxations of candidate slabs, 3 runs (at most 128 atoms): from 86 s (1 face) to 7.5 min (12 faces) on 16 vCPUs, summing to 10 min.", "r²SCAN single point, 24 runs: from 13 s (28 atoms, 56 k-points) to 3.5 min (112 atoms, 32 k-points, cell with vacuum) on 16 vCPUs, summing to 29 min.", "r²SCAN single point, 5 runs: from 15 s (14 atoms, 96 k-points) to 47 s (42 atoms, 9 k-points, cell with vacuum) on 4 vCPUs (AMD EPYC), summing to 2.5 min.", "r²SCAN relaxation in a fixed cell, 10 runs (cell with vacuum): from 24 s (28 atoms, 16 k-points, 6 steps) to 3.1 min (112 atoms, 8 k-points, 7 steps) on 16 vCPUs (AMD EPYC), summing to 13 min.", "HSE06 single point with band energies (14 atoms, 4×4×4 k-mesh, bands at 5 k-points): 49 s on 16 vCPUs (AMD EPYC).", "r²SCAN single point with band energies (14 atoms, 4×4×4 k-mesh, bands at 1 k-point): 10 s on 4 vCPUs (AMD EPYC).", "r²SCAN single point with band energies, 2 runs (cell with vacuum): 64 s (56 atoms, 16 k-points, bands at 16 k-points) and 4.3 min (112 atoms, 8 k-points, bands at 17 k-points) on 16 vCPUs (AMD EPYC).", "HSE06 single point, 4 runs (cell with vacuum): from 77 s (28 atoms, 9 k-points) to 12 min (84 atoms, 6 k-points) on 16 vCPUs, summing to 20 min.", "Together these used 21 vCPU-hours.", "These runs were for 6 cuts of its faces together."]}}